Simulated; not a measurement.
{"formula": "Cu3Sn4", "space_group": "R-3m", "property": "plasma frequency and Fermi velocity", "method": {"name": "r²SCAN", "program": "The DFT code and BoltzTraP2 26.3.1", "known_error": "In our tests on 28 metals, its plasma frequencies missed the measured ones by 13% in the median and were mostly too high, most of all in the magnets Fe and FeSn, at 1.7 and 2.6 times the measured."}, "notes": ["BoltzTraP2 interpolated the bands from 1045 irreducible k-points. The sums over the Fermi surface are at 300 K, without spin–orbit coupling. The plasma frequency is Drude's, unscreened. All electrons are taken to have one mean free path λ, which isn't calculated. Correlations that make electrons heavier are left out.", "The remaining notes are on the crystal's structure and ground state.", "r²SCAN puts grey tin, the reference for Sn, about 0.1 eV per atom too far below white tin, the metal (against the real difference in Mehl et al., arXiv:2010.07168). So a metal's formation energy can be about 0.1 eV too high for each Sn atom, as our fit to measured intermetallics also finds, with a wide scatter. That changes its energy above the hull only where elemental Sn is a competing phase."], "values": {"plasma_frequency_eV": 7.32, "rms_fermi_velocity_1e5_m_per_s": 11.1, "resistivity_times_mean_free_path_1e-16_ohm_m2": 10.7, "lowest_plasma_frequency_eV": 6.99, "highest_plasma_frequency_eV": 7.48, "resistivity_times_mean_free_path_along_best_axis_1e-16_ohm_m2": 10.2, "resistivity_times_mean_free_path_along_worst_axis_1e-16_ohm_m2": 11.7}, "structure": {"cell": {"a": 4.292, "c": 26.399}, "sites": [["Cu", "3a", 0, 0, 0], ["Cu", "6c", 0, 0, 0.0946], ["Sn", "6c", 0, 0, 0.2015], ["Sn", "6c", 0, 0, 0.3788]], "relaxed_in": "r²SCAN", "starting_structure": "a calculated one from the Alexandria database"}, "ground_state": {"method": "r²SCAN", "program": "dft", "energy_above_hull_meV_per_atom": 57, "magnetic_order": "none"}, "notes_on_the_results": {"notes": ["The plasma frequency is 7.48 eV in the ab plane and 6.99 along c, with a root mean square of 7.32. On their own k-mesh, these sums have 0.33 states per eV and atom at the Fermi level.", "The resistivity times λ is 10.2 × 10⁻¹⁶ Ω m² in the ab plane and 11.7 along c, with a harmonic mean of 10.7.", "The remaining notes are on the crystal's structure and ground state.", "The crystal's relaxation began in space group C2/m with 7 atoms in the primitive cell, and ended within 0.03 Å of the higher symmetry of space group R-3m."]}, "run_times": {"this_property": ["r²SCAN single point with band energies, 5 runs (7 atoms, 324 k-points): from 8 s to 24 s (both of those: bands at 320 k-points) on 16 vCPUs, summing to 69 s.", "BoltzTraP2, band interpolation and Boltzmann transport, 3 runs (7 atoms, 7 bands): from 14 s (424 irreducible k-points) to 20 s (1,045 irreducible k-points) on 4 vCPUs, summing to 54 s.", "Together these used 22 vCPU-minutes."]}}